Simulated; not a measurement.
{"formula": "Ba2TeSe5", "space_group": "Cm", "property": "orbital make-up of the electronic states", "method": {"name": "r²SCAN+rVV10, with Löwdin's projections of the states", "program": "our DFT code", "known_error": "In our tests on 61 crystals, our DFT code and VASP agreed within 0.05 eV on a centre and 1 point on a share nine times in ten, but another choice of orbitals often changes a share by 10 to 60% of itself, and typically moves a centre by 0.1 eV, or by 0.3 for an early metal's d and 0.7 for a metal's p."}, "notes": ["Our DFT code projects the states on free atoms' orbitals, made orthogonal by Löwdin's method, and our own script averages over energy, so counts and shares are approximate.", "A shell's centre is the mean energy of the middle 80% of its filled states, over all its element's atoms, and its marks are the means around their 10% and 90% points. Its count includes its share of the bonds, so a formally empty shell has one too.", "Energies are from the valence-band top, and states are counted down to −17 eV. A shell may have gaps between its marks, so its centre is a mean and needn't be a level. Weight in a distant band can pull a mark far out, and the centre too.", "The shares of the highest filled and the lowest empty state are means over any states that are degenerate with them. Those within 0.3 eV can differ, since a flatter band nearby can outweigh that state.", "The rest of the states lies in shells that aren't named, such as most elements' outer s, or in no orbital, as between the atoms. Most metals' empty p shells aren't projected on, so their neighbours' counts and shares take in part of that weight.", "The empty d shell of Ba is projected on for the shares, and not for the counts.", "The d shell of Ba is wide enough to take in part of the neighbours' states, so its weight in the filled states can be too high.", "These states are calculated without spin–orbit coupling, which would split Ba 5p, Se 4p and Te 5p.", "The remaining notes are on the crystal's structure and ground state.", "Without spin–orbit coupling, a narrow gap in r²SCAN+rVV10 of a compound of Sb, Te, Hg or Tl can be too wide as well as too narrow."], "structure": {"cell": {"a": 11.495, "b": 7.514, "c": 7.654, "beta": 131.79}, "sites": [["Ba", "2a", 0, 0, 0], ["Ba", "2a", 0.5001, 0, 0.4848], ["Te", "2a", 0.1786, 0, 0.7179], ["Se", "2a", 0.6748, 0, 0.2388], ["Se", "4b", 0.2477, 0.257, 0.9993], ["Se", "4b", 0.2557, 0.2514, 0.5007]], "relaxed_in": "r²SCAN+rVV10", "starting_structure": "a calculated one from the Alexandria database"}, "values": {"filled_shells": {"Ba 5p": {"electrons_per_atom": 6.0, "centre_eV": -13.15, "lower_mark_eV": -13.7, "upper_mark_eV": -12.6}, "Te 5s": {"electrons_per_atom": 1.9, "centre_eV": -11.24, "lower_mark_eV": -14.3, "upper_mark_eV": -6.3}, "Te 5p": {"electrons_per_atom": 3.9, "centre_eV": -3.12, "lower_mark_eV": null, "upper_mark_eV": -0.4}, "Se 4p": {"electrons_per_atom": 4.7, "centre_eV": -2.64, "lower_mark_eV": -5.9, "upper_mark_eV": -0.8}}, "shares_within_0.3_eV_of_the_valence_band_top_percent": {"Se 4p": 60, "Te 5p": 29, "Ba 5d": 6, "Te 5s": 1, "the rest": 5}, "shares_within_0.3_eV_of_the_conduction_band_bottom_percent": {"Se 4p": 55, "Te 5p": 19, "Ba 5d": 11, "Te 5s": 5, "the rest": 11}, "shares_of_the_highest_filled_state_percent": {"Se 4p": 65, "Te 5p": 21, "Ba 5d": 5, "Te 5s": 1, "the rest": 7}, "shares_of_the_lowest_empty_state_percent": {"Se 4p": 42, "Te 5p": 19, "Ba 5d": 19, "Te 5s": 8, "the rest": 11}}, "ground_state": {"method": "r²SCAN+rVV10", "program": "our DFT code", "energy_above_hull_meV_per_atom": 30, "magnetic_order": "none"}, "notes_on_the_results": {"notes": ["Part of Te 5p lies far down, among the s bands, which pull its lower mark down to −7.9 eV, so that isn't given as a value.", "The highest energy at which Ba 5p holds most of the states is −12.75 eV, with no empty range between that and the next filled states."]}, "run_times": {"this_property": ["Our DFT code, r²SCAN+rVV10 single point with density of states, 2 runs (8 atoms, 6×6×6 k-mesh, 11×11×11 k-mesh for the density of states): 67 to 72 s each on 16 vCPUs (AMD EPYC).", "Of these, the runs added for the analysis of the shells (methods run: r²SCAN+rVV10) used 19 vCPU-minutes.", "Of these, the runs added for the analysis of the band edges (methods run: r²SCAN+rVV10) used 18 vCPU-minutes.", "A calculation may also rest on runs that weren't added for it."]}}